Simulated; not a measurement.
{"formula": "CaCu2BS4", "space_group": "I-42m", "property": "Bader charges", "method": {"name": "r²SCAN, with Bader's analysis of the density", "program": "our DFT code", "known_error": "In our tests on over 100 crystals, our DFT code's and VASP's mean charges of an element differed by 0.01 e in the median, and by about 0.3 e at most, in perchlorates, where our DFT code's match a calculation with all the electrons."}, "notes": ["A Bader charge is not an oxidation state: in a salt it's usually smaller, and in an alloy it also counts how the atoms share the space.", "Our own script averages the atoms' charges, and gives any maximum of the density on a bond between two like atoms of a non-metal or metalloid to those atoms.", "Electrons between the atoms, as in an electride, count as an atom's unless the density has a maximum there."], "values": {"mean_charges_e": {"Ca": 1.54, "Cu": 0.58, "B": 1.67, "S": -1.09}, "mean_basin_volumes_Å3": {"Ca": 13.1, "Cu": 13.2, "B": 3.5, "S": 22.6}}, "structure": {"cell": {"a": 6.021, "c": 7.351}, "sites": [["Ca", "2a", 0, 0, 0], ["Cu", "4d", 0, 0.5, 0.25], ["B", "2b", 0, 0, 0.5], ["S", "8i", 0.1864, 0.1864, 0.3531]], "relaxed_in": "r²SCAN", "starting_structure": "a calculated one from the Alexandria database"}, "ground_state": {"method": "r²SCAN", "program": "our DFT code", "energy_above_hull_meV_per_atom": 36, "magnetic_order": "none"}, "run_times": {"this_property": ["Our DFT code, r²SCAN single point with Bader charges (8 atoms, 9×9×9 k-mesh): 26 s on 4 vCPUs (AMD EPYC)."]}}